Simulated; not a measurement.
{"formula": "Ca2NiTe4O10Cl2", "space_group": "P-1", "property": "lattice thermal conductivity", "of": {"temperature_K": 600}, "method": {"name": "the phonons' Boltzmann equation with three-phonon, four-phonon and isotope scattering but none by spins, and wave-like tunnelling between branches, on forces from r²SCAN+U", "program": "The DFT code, phono3py 4.13 and FourPhonon 1.3, with our own scripts for the force constants", "known_error": "In our tests near 300 K, some in PBEsol, crystals that were too anharmonic for this method or had imaginary modes came out at 0.3 to 4 times the measured value."}, "notes": ["The crystal is taken as perfectly ordered, and any mixing of its elements on one kind of site, as in a solid solution, would usually lower the conductivity, and greatly if their masses differ widely.", "The forces are those of the ferromagnetic state that was calculated, at 0 K. Heat that the spins carry is left out, and so is their scattering of phonons. That scattering would lower the lattice's part, above all where the spins are disordered. In our test at 300 K, MnF₂, MnO and MnTe, and NiO and Fe₂O₃ with a U, came out at 0.7 to 1.4 times their measured conductivities, but Cr₂O₃ at 3.4 times.", "An element's sites are numbered in the order in which the structure lists them.", "Wavevectors q are in the reciprocal axes of the conventional cell.", "The values leave out spin–orbit coupling.", "The remaining notes are on the crystal's structure and ground state.", "In our tests on oxides of divalent Mn or Ni, the gap in r²SCAN with a U was mostly too narrow, by up to 1.8 eV.", "r²SCAN+U can choose the wrong magnetic order, or give one to a crystal that really has none."], "caution": "Some of these results are doubtful; see the notes after them.", "structure": {"cell": {"a": 5.497, "b": 7.191, "c": 8.737, "alpha": 70.41, "beta": 79.45, "gamma": 77.47}, "sites": [["Ca", "2i", 0.1688, 0.0995, 0.6052], ["Ni", "1a", 0, 0, 0], ["Te", "2i", 0.3903, 0.1811, 0.1095], ["Te", "2i", 0.3895, 0.5856, 0.6484], ["Cl", "2i", 0.1125, 0.6372, 0.1437], ["O", "2i", 0.1117, 0.0556, 0.1849], ["O", "2i", 0.1669, 0.7972, 0.5394], ["O", "2i", 0.3321, 0.3991, 0.5246], ["O", "2i", 0.3501, 0.0438, 0.8728], ["O", "2i", 0.4503, 0.1797, 0.3236]], "relaxed_in": "r²SCAN+U (U = 2.4 eV on Ni)", "starting_structure": "a calculated one from the Open Quantum Materials Database"}, "values": {"conductivity_W_per_m_K": null}, "ground_state": {"method": "r²SCAN+U", "program": "dft", "energy_above_hull_meV_per_atom": 0, "magnetic_order": "ferromagnetic", "kind_of_order_is_decided_in_this_method": false}, "notes_on_the_results": {"notes": ["The conductivity isn't settled, since at 600 K the calculated widths of its phonons are on average 8.0% of their frequencies, and we trust this perturbation theory only up to 8%. The fitted force constants give no imaginary phonon.", "The solution itself came to 0.96 W/(m K), as a mean over directions. That and the figures below may be far off, and count as no values. In our tests, crystals that were too anharmonic mostly came out at 0.4 to 0.9 times their measured conductivities, but CuI at 4 times. The force constants were fitted to the forces in 142 randomly displaced supercells, with Born charges found by perturbation theory with PBEsol+U, on the crystal as relaxed in that, with a U of 6.2 eV on Ni.", "By direction, the solution came to 1.07 W/(m K) along a, 1.02 along b and 1.09 along c, and its principal values are 0.57, 0.98 and 1.33. The lowest lies 36° from the normal to a and c.", "The heat capacity is 2.34 MJ/(m³ K). In displacements as large as classical thermal motion's, the cubic forces are 21% of the harmonic ones. The strongest bonds set that figure, which says little of a loosely held atom. Over all the modes, most of which carry little heat, the phonons' widths are on average 8.0% of their frequencies. Four-phonon collisions make 25% of the scattering of those that carry the heat.", "Half of the heat is carried by phonons below 50 cm⁻¹, and nine tenths below 332, in a spectrum that reaches 822 and whose widest gap runs from 529 to 583. Half is carried by free paths of over 2.2 nm, in modes that hold 1.6% of the heat capacity. Half is carried by phonons that are faster than 1.9 km/s, and half by those that live longer than 1.3 ps. These medians follow whichever modes still carry the heat, so more scattering can raise them. Those figures are of the mean over directions. In the worst one, half of the heat is carried by modes that hold 0.42% of the heat capacity, and the carriers' velocities have a median component that way of 1.3 km/s, and their lifetimes a median of 1.9 ps. In the best, those are 1.7%, 1.4 km/s and 1.00 ps.", "By frequency, in steps of 50 cm⁻¹ from zero, the shares of the heat are 50, 20, 7, 4, 4, 3, 4, 2, 1 and 2%, with 4% above 500. By branch, counted from the lowest at each wavevector, the first 6 carry 19, 21, 16, 4, 3 and 3%, and the other 51 together 34%.", "These are the 8 modes with the largest shares of the heat on this mesh of 315 wavevectors, each with its number of equivalent wavevectors, its frequency, speed and lifetime, and their joint share: branch 3 at q = (1/9, 0, 0), ×2, 32 cm⁻¹, 4.6 km/s, 6.6 ps, 4.0%; branch 2 at q = (1/9, 0, 0), ×2, 19 cm⁻¹, 2.6 km/s, 14 ps, 2.8%; branch 2 at q = (0, 1/7, 0), ×2, 19 cm⁻¹, 2.6 km/s, 12 ps, 2.4%; branch 3 at q = (0, 1/7, 0), ×2, 27 cm⁻¹, 3.6 km/s, 5.5 ps, 2.1%; branch 3 at q = (0, 0, 1/5), ×2, 29 cm⁻¹, 3.3 km/s, 4.6 ps, 1.7%; branch 1 at q = (1/9, 1/7, 0), ×2, 19 cm⁻¹, 2.0 km/s, 14 ps, 1.6%; branch 1 at q = (0, 1/7, 0), ×2, 14 cm⁻¹, 2.4 km/s, 9.8 ps, 1.6%; branch 1 at q = (0, 0, 1/5), ×2, 16 cm⁻¹, 2.4 km/s, 7.6 ps, 1.4%. The modes nearest Γ also stand for the longer waves that the mesh misses, so their shares, and those of the lowest frequencies, depend on the mesh. The four-phonon rates are sampled at random, so the lifetime and share of a mode that is scattered mostly that way can be far off.", "It would be 20% higher without four-phonon scattering, the same with one isotope of each element, and the same by relaxation times, which treat every collision as resisting the flow. Tunnelling between modes gives 50% of it, or 0.48 W/(m K), which is left out of the shares of the heat above. Our own correction for the longest sound waves, which phono3py's mesh samples poorly, gives 7% of the conductivity. In grains of 100 nm, whose walls scatter every phonon, it is 0.92 W/(m K), or 96% as much. That includes 0.48 W/(m K) of tunnelling, which was calculated again with the walls' scattering added to the modes' widths. Of the heat in those grains, tunnelling aside, half is carried below 55 cm⁻¹ and nine tenths below 345, and the lowest three branches carry 53%. With tunnelling, the conductivity within such a grain is 1.02 W/(m K) along a, 0.98 along b and 1.06 along c. Tunnelling isn't calculated again for the mean values without four-phonon scattering and with one isotope of each element, but is held at 0.48 W/(m K).", "By the fitted force constants, the lowest optical mode at Γ is 58 cm⁻¹, with 64% of its kinetic energy on Cl, 18% on O (14% on O1) and 17% on Te (11% on Te1); and the lowest mode of the waves that double the cell, at q = (0, 1/2, 1/2), is 37 cm⁻¹, with 62% of its kinetic energy on Te (36% on Te1 and 26% on Te2), 14% on O and 12% on Cl. Under 40 cm⁻¹ the fit can be off by tens of cm⁻¹, and can hide a weak instability. A mode can be low because its atoms are heavy, so these shares needn't show which atom is held most loosely.", "At 600 K its phonons are strongly damped. Heat then also shifts their frequencies, which is left out, and can change the value by a third or more.", "A separate calculation of its harmonic spectrum, by frozen waves, found no imaginary mode at its own wavevectors.", "The remaining notes are on the crystal's structure and ground state.", "The magnetic order is undecided, since the lowest states are too close to rank with confidence.", "The gap depends on the order: in r²SCAN+U and on the same k-points, another state, with opposed spins and no net moment, has a gap that is 0.14 eV wider."]}, "run_times": {"this_property": ["Drawing of randomly displaced supercells: 3 s on 4 vCPUs (AMD EPYC).", "r²SCAN+U single point, 146 runs (spin-polarised): from 9 s (76 atoms, 2 k-points) to 61 s (95 atoms, 4 k-points) on 16 vCPUs (AMD EPYC), summing to 64 min.", "PBEsol+U single point, 2 runs (19 atoms, spin-polarised): 10 s (45 k-points) and 19 s (120 k-points) on 16 vCPUs (AMD EPYC).", "PBEsol+U relaxation (19 atoms, 45 k-points, spin-polarised, 8 steps): 24 s on 16 vCPUs (AMD EPYC).", "PBEsol+U single point with band energies, 4 runs (19 atoms, 120 k-points, spin-polarised): from 21 s (bands at 15 k-points) to 36 s (bands at 102 k-points) on 16 vCPUs (AMD EPYC), summing to 1.9 min.", "PBEsol+U DFPT permittivity and Born charges with their ground state (19 atoms, 45 k-points, further k-points of its own for the field's response, spin-polarised): 2.0 min on 16 vCPUs (AMD EPYC).", "phono3py and FourPhonon, phonon Boltzmann transport with three-phonon scattering and randomly sampled four-phonon processes, after a fit of force constants to given forces (19 atoms, 315 three-phonon q-points): 19 min on 16 vCPUs (AMD EPYC).", "Together these used 23 vCPU-hours."]}}